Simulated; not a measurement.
{"formula": "ZnRhF5", "space_group": "C2/c", "property": "point defect", "of": {"defect": "Cl on F's site", "site": ["F", "4e", 0, 0.1179, 0.25]}, "method": {"name": "HSE06 supercell at one k-point, with the atoms held where r²SCAN left them after a search in PBEsol, and corrected for its size", "program": "VASP 6.6.1, with our DFT code for the band gap and the permittivities, and pydefect 0.10.1 for the correction"}, "notes": ["An electron that might trap itself beside it wasn't sought.", "The remaining notes are on the crystal's structure and ground state.", "In our tests on compounds of Rh, Ir, Pd, Pt or Au with oxygen or a halogen, the gap in r²SCAN was typically 30 to 50% narrower than HSE06's, which may itself be too wide."], "caution": "Some of these results are doubtful; see the notes after them.", "structure": {"cell": {"a": 8.333, "b": 6.293, "c": 7.351, "beta": 114.21}, "sites": [["Zn", "4e", 0, 0.4811, 0.25], ["Rh", "4a", 0, 0, 0], ["F", "4e", 0, 0.1179, 0.25], ["F", "8f", -0.035, 0.3059, 0.5337], ["F", "8f", 0.2482, 0.5662, 0.8546]], "relaxed_in": "r²SCAN", "starting_structure": "a calculated one from the Alexandria database"}, "values": {"stable_charges": null, "transition_levels": null}, "ground_state": {"method": "r²SCAN", "program": "our DFT code", "energy_above_hull_meV_per_atom": 71, "magnetic_order": "none"}, "notes_on_the_results": {"notes": ["Charges from +2 to −2 were calculated, in a supercell of 70 atoms whose images lie 9.7 Å apart. There, at one mean-value k-point, away from Γ, VASP relaxed 19 defect structures with PBEsol, and then, with r²SCAN, the best at each charge that the defect held. A relaxation stops, often at its first step in the second functional, once it is predicted to gain under 4 meV more in the first or 8 meV in the second, and that gain is counted. One that runs out of steps may have up to 50 meV left. The size correction (after Kumagai and Oba) uses a static permittivity of 5.1 to 12.5 by axis. Of three sites it is on the one that is lowest at a charge of 0, by 0.29 and 0.37 eV in PBEsol. Its other charges were started only there, and on another site its levels may differ.", "VASP then ran HSE06 on two of the defect's structures and on the perfect cell, with the atoms held. Those are the states that were stable in r²SCAN or might become so, and the hybrid hasn't tested any other charge. The valence-band top is the perfect cell's highest level, moved by r²SCAN's step from its k-point to the true top, and the gap of 3.2 eV is HSE06's by our DFT code.", "Its levels in HSE06 aren't settled, since the study in r²SCAN, with self-interaction taken out, traps a hole on it, and the hybrid binds it less than that study does, and by under 0.6 eV if at all, on a structure from that study.", "Counting from the valence-band top, the study from r²SCAN's energies, in the same gap, has (+1/0) at 0.77 eV. That study's energy at a charge of +1 isn't plain r²SCAN's, whose self-interaction tends to spread a carrier. The trapped hole's energy is taken from its orbital, as calculated in the same structure without that carrier. Not all of that study's levels are settled.", "These further numbers aren't settled. By HSE06's own states, at +1 and 0, (+1/0) lies 0.44 eV above the valence-band top.", "The remaining notes are on the crystal's structure and ground state.", "The crystal's relaxation moved far from the starting structure."], "on_the_method": {"known_error": "This sort of defect wasn't checked systematically, but donors' levels deeper than 0.1 eV were 0.3 eV from measured ones on average, and anion vacancies' 0.5 eV."}}, "run_times": {"this_property": ["Our DFT code, r²SCAN single point (14 atoms, 63 k-points): 5 s on 4 vCPUs (AMD EPYC).", "Our DFT code, HSE06 single point with band energies (14 atoms, 98 k-points, bands at 2 k-points): 72 s on 16 vCPUs (Intel Xeon).", "Our DFT code, r²SCAN single point with band energies (14 atoms, 128 k-points, bands at 4 k-points): 7 s on 4 vCPUs (AMD EPYC).", "Our DFT code, r²SCAN DFPT Γ-point phonons, permittivity and Born charges with their ground state (14 atoms, 147 k-points, further k-points of its own for the field's response): 86 s on 16 vCPUs (Intel Xeon).", "pydefect, finite-size charge corrections, 24 runs: 2 to 5 s each on 4 vCPUs, summing to 74 s.", "Its runs, timed or not, include those on the perfect crystal, and the semilocal search for the defect's structures."]}}